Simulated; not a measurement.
{"formula": "Sc4SiTe2Se", "space_group": "P2/m", "property": "electric field gradients and quadrupole couplings", "method": {"name": "r²SCAN", "program": "dft", "known_error": "In our tests on 74 crystals, 83 quadrupole couplings of various elements lay typically 10% from the measured ones, and within 25% four times in five, though small ones can be far off."}, "notes": ["The gradients are for atoms at rest. Vzz is the tensor's principal value of largest size. A coupling is the size of eQVzz/h, for the isotope's tabulated quadrupole moment Q (Stone, IAEA, INDC(NDS)-0833, 2021). A site's number counts its element's sites in the structure's order.", "Spin–orbit coupling is left out, which can move the gradients at and beside Te. In our tests it moved some heavy elements' by next to nothing, and Bi's in Bi₂Se₃ by over half."], "caution": "Some of these results are doubtful; see the notes after them.", "values": {"sites": {"Sc1": {"Vzz_1e21_V_per_m2": -2.03, "asymmetry": 0.05, "Vzz_axis": "towards a neighbouring Si", "isotope": "45Sc", "quadrupole_coupling_size_MHz": 10.8, "highest_NQR_line_MHz": 2.31}, "Sc2": {"Vzz_1e21_V_per_m2": 1.85, "asymmetry": 0.13, "Vzz_axis": "along its bonds to Se and Te", "isotope": "45Sc", "quadrupole_coupling_size_MHz": 9.84, "highest_NQR_line_MHz": 2.11}, "Si": {"Vzz_1e21_V_per_m2": -0.39, "asymmetry": 0.74}, "Te1": {"Vzz_1e21_V_per_m2": 4.37, "asymmetry": 0.64}, "Te2": {"Vzz_1e21_V_per_m2": 4.67, "asymmetry": 0.54}, "Se": {"Vzz_1e21_V_per_m2": -1.51, "asymmetry": 0.69}}}, "structure": {"cell": {"a": 6.919, "b": 3.982, "c": 7.053, "beta": 108.96}, "sites": [["Sc", "2m", 0.2485, 0, 0.7843], ["Sc", "2n", 0.2281, 0.5, 0.2146], ["Si", "1a", 0, 0, 0], ["Te", "1f", 0, 0.5, 0.5], ["Te", "1g", 0.5, 0, 0.5], ["Se", "1e", 0.5, 0.5, 0]], "relaxed_in": "r²SCAN", "starting_structure": "a calculated one from the Alexandria database"}, "ground_state": {"method": "r²SCAN", "program": "dft", "energy_above_hull_meV_per_atom": 5, "magnetic_order": "none"}, "notes_on_the_results": {"notes": ["At Si, Te1, Te2 and Se, a coarser mesh of k-points may change the gradient by up to a quarter, or by 0.04 × 10²¹ V/m² where it is small."]}, "run_times": {"this_property": ["r²SCAN single point with electric field gradients, 2 runs (8 atoms): 18 s (1,008 k-points) and 31 s (2,112 k-points) on 16 vCPUs (AMD EPYC)."]}}